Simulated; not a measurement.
{"film": "amorphous In–Ga–Zn oxide (In:Ga:Zn = 2:1:1)", "defect": "one added O", "series": "Added O atoms in amorphous In–Ga–Zn oxide (In:Ga:Zn = 2:1:1), from site to site", "method": "Plane-wave PAW DFT in our DFT code, at the one k-point (¼, ¼, ¼) and at the film's own fixed lattice. r²SCAN found the structures, with the middle of a smooth cutoff at 330 eV in the searches and then at 540 eV. HSE06, DD-PBE0 and HISS are single points at those structures, at 510 eV. DD-PBE0 has 1/ε∞ = 0.267 of exact exchange, by the film's calculated ε∞, and HISS is a double range-separated hybrid. An even number of electrons was relaxed without spin, and then tested for a lower magnetic state in r²SCAN, but in the hybrids only at a peroxide's saddles with a narrow gap. \"HSE06, relaxed\" is no single point, but has each structure converged again in HSE06. At each charge DFT relaxed starting structures about the site. Where a first round of those gave a form of the wanted sort, with an even number of electrons, a learned potential proposed more. The lowest form of that sort was taken, which needn't be the lowest in the cell. Where hops were searched, it then settled, step by step, into any lower minimum that it reaches with its charge kept, either over less than 0.2 eV or, if that minimum is no hop away, by a way no higher than its lowest hop. The film wasn't annealed about it. At −2 the added O is an oxide ion like the rest, and is taken to be the one that is left over when all O are matched to the perfect film's sites by the least movement. At 0 two O are bonded, as a peroxide. The first starts lay within about 3.5 Å of the chosen O, and were followed wherever they relaxed to. The charge −1, which has one hole within 4.2 Å of the added O, was searched from their forms. A single hole counts as trapped if two atoms have at least 0.45 of its spin in r²SCAN, by Hirshfeld's moments. r²SCAN tends to spread a hole, and to distort the film too little about it. It may find none where a hybrid would, and the hybrids' single points may bind one too weakly. That, or a missed form, would make the correlation energy U too low. So a hole was also relaxed in HSE06 directly, with the metals pushed back from one O near the defect, and the spin set there. It began from r²SCAN's lowest minimum, or from the form with no hole, and r²SCAN's starts may include its result. In \"HSE06, relaxed\", levels and comparisons between sites take the lower of the two forms, unless that hole went over 4.2 Å away. Where it's over 0.1 eV the lower, those comparisons leave out the other methods' values that involve this charge, as a film's means always do. They leave out those values in every method where HSE06's hole didn't stay at the defect, and r²SCAN's lies over 0.2 eV above one that spread or went elsewhere. A formation energy has the Fermi level at the same method's conduction edge, counts O from ½O₂ at rest, and has Kumagai and Oba's correction for a charge's images. A level (q/q′) is the Fermi level at which those charges' lowest forms tie. Unless they say otherwise, levels are counted from the same method's conduction edge in the perfect cell, with its atoms at rest, so a positive one is in the band. The valence edge is that cell's highest filled level, and a level under it means that the holes would rather be in the band. Two charges' forms may lie at different places, and what is calculated from both then includes the energy of that move. The edges are from a 2×2×2 mesh through Γ. Electrons that spread over more than a quarter of the atoms are the band's, and give no value. Atoms' charges and spins, lengths and harmonic wavenumbers are r²SCAN's, the last with all but the defect's own atoms held. A free energy adds the ideal gases, those atoms' modes and an O₂'s spin states, less the chosen O's three modes for each O of the film that those atoms include or replace, and no other change in the film's vibrations or edges. To see whether the glass itself had relaxed, each of r²SCAN's forms was undone and relaxed, which can miss a gain. A form one hop away wasn't, and may include one. It's the end of a hop that was recorded, and others may end lower. In, Ga and Zn count as bonded to O, F or N within 2.65, 2.35 and 2.5 Å, and to Cl within 0.35 more. Two anions are bonded within 2.1 Å, or 2.3 with Cl. A metal's count of O leaves out an added O₂. Its bond to O is broken or made if it passes that length by 0.15 Å on both sides. Coordinates are in Å from the middle of the defect's anions, or from the O that has most of a lone hole, as are a form's distances to the chosen site and to other forms. The film's change leaves out any atom that is added or taken out, with its bonds.", "film's_making": "The film is modelled by 8 cubic, periodic and stoichiometric cells of 171 atoms, with no surface and no hydrogen of their own. A learned potential cooled each from a melt, at 10 K/ps from 1,900 to 700 K, at no pressure. r²SCAN relaxed the cells to zero pressure, though a cube keeps a shear stress of about 1 GPa, and aged them: it put a vacancy (neutral, and +2) or a proton at each O, or a hydride beside each metal atom, relaxed, undid that and relaxed again, and kept any form that was over 0.04 eV lower with no O–O or metal–metal bond. A wider search can still find lower ones. A sputtered or ALD film isn't made so, and its structure may differ.", "known_errors": "At 30 sites of ten such defects in three compositions, r²SCAN's search was repeated with up to twice the starts and other random shakes. Of their 55 forms, 51 kept their energy within 0.05 eV. The other four differed by 0.3 to 0.5 eV (20 to 35% of r²SCAN's mean gap), two each way, so a search can miss a lower form. In cells four times as large, relaxed again in r²SCAN at the lower cutoff and with no new search, 55 formation energies moved by 0.13 eV, and 39 levels by 0.12 (root mean squares; both about 9% of that gap). Those of charged added O, of two holes and of two trapped electrons moved by up to 0.5. At the same structures, 16 r²SCAN levels differed in VASP by 0.04 eV, and 47 formation energies by 0.08 (root mean squares; 3 and 6% of that gap). From each method's conduction edge, 27 two-electron levels of added O, and of N, F or Cl in an O's place, lay on average 0.60 eV higher in r²SCAN than in the RPA with G₀W₀'s edge, and 0.42 higher in HSE06 (20 and 14% of G₀W₀'s gap). DD-PBE0's and HISS's differed from the RPA's by 2 and 4% of it (root mean squares).", "lab_check": "No energy or level of this defect in an amorphous film was compared with a measurement, so those and their trends with composition are unchecked. We found no sound measured energy of a peroxide of In, Ga or Zn. In crystals, the enthalpies of making Li₂O₂, SrO₂ and BaO₂ from their metals' oxides and O₂ were compared with measured ones, at 298 K and with r²SCAN's harmonic modes. HSE06's were too high by 0.29 eV for each added O (a root mean square; 49% of their size), which misses our bar of 0.2 eV, DD-PBE0's by 49%, HISS's by 41% and r²SCAN's by 27%. HSE06's changes between metals were off by 17% of the measured changes, within our bar of 50%. HSE06's gap of amorphous InGaZnO₄ is 21% under measured ones, and DD-PBE0's and HISS's are 8 to 9% over.", "cell": {"atoms": "In36 Ga18 Zn18 O99", "side_Å": 13.0, "film's_density_g/cm³": 6.1}, "site": "cell 3, site 146, an O that was chosen at random, apart from its cell's others", "cell's_gap_eV": {"r²SCAN": 1.32, "HSE06": 2.39, "DD-PBE0": 3.25, "HISS": 3.36, "HSE06, relaxed": 2.46}, "calculated_static_permittivity_in_the_correction": 13.8, "charges": [{"charge": "0", "starting_structures": "57", "it_is": "a peroxide ion", "bonds": ["O–O at 1.509 Å"], "its_anions": [{"atom": "O", "its_metals_(and_how_many_O_each_has)": "Zn at 2.09 Å (4 O), Zn at 2.13 Å (4 O), In at 2.36 Å (6 O)", "Bader_charge_e": -0.69}, {"atom": "O", "its_metals_(and_how_many_O_each_has)": "Ga at 1.95 Å (4 O), Zn at 2.08 Å (4 O), In at 2.36 Å (6 O)", "Bader_charge_e": -0.75}], "from_the_chosen_site_Å": 3.01, "film's_change": {"furthest_move": "Zn by 1.00 Å", "move_over_0.5_Å": "1 Zn, 2 O and 1 Ga", "bonds_broken": "3 Zn–O", "bonds_made": "1 In–O"}, "atoms_within_3.5_Å_xyz": "O 0.73 0.13 -0.11; O -0.73 -0.13 0.11; In 0.22 0.53 2.16; Ga -1.63 1.55 -0.28; Zn 1.15 -0.97 -1.84; Zn 0.97 1.78 -1.44; Zn -1.62 -1.70 -0.94; O -0.84 2.21 1.32; O -0.85 2.06 -1.82; O -0.08 -2.40 -2.08; O -1.00 -0.92 2.93; O -2.44 -0.39 -2.16; O 1.79 0.58 -2.77; O -1.78 -2.80 0.62", "its_own_atoms'_wavenumbers_cm⁻¹": [852, 502, 347, 314, 292, 217], "formation_energy_eV": {"r²SCAN": 0.81, "HSE06": 0.92, "DD-PBE0": 0.88, "HISS": 0.58, "HSE06, relaxed": 0.94}, "to_add_for_a_free_energy_eV": {"against": "0.2 bar of O₂"}}, {"charge": "−1", "starting_structures": "10, of which 2 trapped their charge on other atoms", "its_anions": [{"atom": "O", "its_metals_(and_how_many_O_each_has)": "Ga at 1.87 Å (5 O), Zn at 2.00 Å (4 O), Zn at 2.04 Å (4 O), In at 2.18 Å (6 O)", "Bader_charge_e": -1.29}], "atoms_with_at_least_0.1_of_the_hole's_spin": [{"atom": "O", "its_metals_(and_how_many_O_each_has)": "Zn at 1.89 Å (4 O), Zn at 1.97 Å (4 O), In at 2.15 Å (6 O)", "Bader_charge_e": -1.03, "spin": 0.43, "is_the_defect's_own_atom": false}, {"atom": "O", "its_metals_(and_how_many_O_each_has)": "Zn at 1.99 Å (4 O), Ga at 2.11 Å (5 O), In at 2.16 Å (6 O), In at 2.18 Å (7 O)", "Bader_charge_e": -1.19, "spin": 0.2, "from_the_first_Å": 2.58, "is_the_defect's_own_atom": false}, {"atom": "O", "its_metals_(and_how_many_O_each_has)": "Ga at 1.85 Å (4 O), Zn at 1.95 Å (4 O), In at 2.12 Å (6 O)", "Bader_charge_e": -1.25, "spin": 0.12, "from_the_first_Å": 2.84, "is_the_defect's_own_atom": false}], "from_the_chosen_site_Å": 3.54, "film's_change": {"furthest_move": "Zn by 1.42 Å", "move_over_0.5_Å": "2 Zn, 7 O and 1 In", "bonds_broken": "6 In–O, 1 Ga–O and 5 Zn–O", "bonds_made": "6 In–O, 1 Ga–O and 4 Zn–O"}, "atoms_within_3.5_Å_xyz": "O 0.00 0.00 0.00; Ga -0.21 1.39 -1.23; Zn -1.11 -0.30 1.64; Zn -0.05 -1.53 -1.34; In 1.77 0.60 1.12; O 1.17 2.36 0.03; O -0.26 -2.65 0.17; O -0.80 -0.08 -2.57; O 0.64 -0.31 2.65; O 2.71 0.48 -0.81; O -1.92 1.95 -1.11; O -1.79 1.57 2.16; O -2.76 -1.51 -0.85", "formation_energy_eV": {"r²SCAN": 0.19, "HSE06": 0.46, "DD-PBE0": 0.09, "HISS": -0.07}, "of_which_the_images'_correction_in_r²SCAN_eV": 0.06, "the_hole_as_it_relaxed_in_HSE06_directly,_with_that_method's_lengths_and_spins": {"its_anions": [{"atom": "O", "its_metals_(and_how_many_O_each_has)": "Ga at 1.87 Å (5 O), Zn at 1.99 Å (4 O), Zn at 2.09 Å (4 O), In at 2.15 Å (5 O)"}], "atoms_with_at_least_0.1_of_the_hole's_spin": [{"atom": "O", "its_metals_(and_how_many_O_each_has)": "In at 2.21 Å (6 O), In at 2.23 Å (5 O), In at 2.25 Å (6 O)", "spin": 0.51, "is_the_defect's_own_atom": false}, {"atom": "O", "its_metals_(and_how_many_O_each_has)": "Zn at 2.04 Å (4 O), Ga at 2.13 Å (5 O), In at 2.16 Å (6 O)", "spin": 0.42, "from_the_first_Å": 2.22, "is_the_defect's_own_atom": false}], "from_the_chosen_site_Å": 3.46, "from_the_other_charges'_forms_Å": {"0": 1.7, "−2": 0.2}, "film's_change": {"furthest_move": "Zn by 1.38 Å", "move_over_0.5_Å": "1 Zn, 9 O and 2 In", "bonds_broken": "7 In–O, 1 Ga–O and 4 Zn–O", "bonds_made": "6 In–O, 1 Ga–O and 3 Zn–O"}, "formation_energy_eV": {"HSE06, relaxed": 0.3}, "notes": ["Here the hole went to an O 4.7 Å from the added one, so this form isn't counted in the levels."]}}, {"charge": "−2", "starting_structures": "39", "it_is": "an oxide ion", "its_anions": [{"atom": "O", "its_metals_(and_how_many_O_each_has)": "Ga at 1.87 Å (5 O), Zn at 1.98 Å (4 O), Zn at 2.00 Å (4 O), In at 2.19 Å (5 O)", "Bader_charge_e": -1.3}], "from_the_chosen_site_Å": 3.52, "film's_change": {"furthest_move": "Zn by 1.52 Å", "move_over_0.5_Å": "1 Zn, 7 O and 1 In", "bonds_broken": "5 In–O, 1 Ga–O and 4 Zn–O", "bonds_made": "6 In–O, 1 Ga–O and 3 Zn–O"}, "atoms_within_3.5_Å_xyz": "O 0.00 0.00 0.00; Ga -0.15 1.51 -1.10; Zn -1.05 -0.35 1.65; Zn 0.02 -1.46 -1.37; In 1.84 0.53 1.06; O 1.10 2.39 0.20; O -0.20 -2.67 0.11; O -0.78 -0.07 -2.59; O 0.71 -0.35 2.64; O 2.79 0.43 -0.77; O -1.89 1.96 -1.10; O -1.73 1.52 2.18; O -2.70 -1.54 -0.86; O 0.76 2.21 -2.58", "its_own_atoms'_wavenumbers_cm⁻¹": [591, 502, 395], "highest_filled_Kohn–Sham_level,_where_it's_over_the_valence_edge_and_lies_at_the_defect,_from_the_conduction_edge_eV": {"r²SCAN": -0.86, "HSE06": -1.93, "DD-PBE0": -2.78, "HISS": -2.87, "HSE06, relaxed": -1.99}, "formation_energy_eV": {"r²SCAN": -0.76, "HSE06": -1.03, "DD-PBE0": -1.8, "HISS": -2.19, "HSE06, relaxed": -1.09}, "of_which_the_images'_correction_in_r²SCAN_eV": 0.3, "to_add_for_a_free_energy_eV": {"against": "0.2 bar of O₂"}}], "between_the_charges'_forms_in_r²SCAN_Å": {"0 and −1": 1.6, "0 and −2": 1.7, "−1 and −2": 0.1}, "levels_from_the_conduction_edge_eV": {"(0/−2)": {"r²SCAN": -0.78, "HSE06": -0.97, "DD-PBE0": -1.34, "HISS": -1.38, "HSE06, relaxed": -1.02}, "(0/−1)": {"r²SCAN": -0.62, "HSE06": -0.46, "DD-PBE0": -0.79, "HISS": -0.65}, "(−1/−2)": {"r²SCAN": -0.95, "HSE06": -1.49, "DD-PBE0": -1.89, "HISS": -2.12}}, "those_levels_over_the_valence_edge_eV": {"(0/−2)": {"r²SCAN": 0.54, "HSE06": 1.41, "DD-PBE0": 1.91, "HISS": 1.98, "HSE06, relaxed": 1.44}, "(0/−1)": {"r²SCAN": 0.7, "HSE06": 1.93, "DD-PBE0": 2.46, "HISS": 2.71}, "(−1/−2)": {"r²SCAN": 0.37, "HSE06": 0.9, "DD-PBE0": 1.35, "HISS": 1.24}}, "correlation_energy_U,_the_second_electron's_level_less_the_first's_eV": {"r²SCAN": -0.33, "HSE06": -1.03, "DD-PBE0": -1.11, "HISS": -1.47}, "stablest_of_these_charges_at_the_conduction_edge,_before_any_hop": {"r²SCAN": "−2", "HSE06": "−2", "DD-PBE0": "−2", "HISS": "−2", "HSE06, relaxed": "−2"}, "those_methods_agree_on_it": true, "notes": ["At charge −1, relaxing in HSE06 led to another structure, with a move of 0.5 Å, so that has no value.", "At charge −1, the film doesn't go back once the defect is undone, but in r²SCAN stays 0.49 eV over where it began.", "At charge −2, the film doesn't go back once the defect is undone, but in r²SCAN stays 0.49 eV over where it began."], "note_on_the_runs": "A run of rough relaxations has up to four, with the time of all and the steps of the longest.", "run_times": ["rough r²SCAN relaxations of a search, in our DFT code, 41 runs (171 to 172 atoms): 202 to 2,070 s each on 4 vCPUs (AMD EPYC, Intel Xeon).", "relaxations with a learned potential, and not DFT, 2 runs (172 atoms): 7 to 8 s each on one shared H100.", "r²SCAN relaxation and single point, in our DFT code, 6 runs (171 to 172 atoms): 244 to 1,219 s each on 8 vCPUs (AMD EPYC, Intel Xeon).", "single points in HSE06, DD-PBE0, HISS, with the search for lower states, in our DFT code, 3 runs (172 atoms): 40 to 125 s each on one H100.", "HSE06 relaxation and single point, in our DFT code, 4 runs (172 atoms): 24 to 102 s each on one H100.", "r²SCAN force constants by finite differences, in our DFT code, 3 runs (171 to 172 atoms): 229 to 578 s each on 8 vCPUs (AMD EPYC, Intel Xeon).", "the molecule O₂ in each method, in our DFT code (2 atoms): 291 s on 8 vCPUs (AMD EPYC).", "rough r²SCAN relaxations of a search, in our DFT code (171 atoms): 52 s on 8 vCPUs (AMD EPYC).", "single points in HSE06, DD-PBE0, HISS, with the search for lower states, in our DFT code (171 atoms): 40 s on one H200.", "HSE06 relaxation and single point, in our DFT code (171 atoms): 24 s on one H200.", "single points in r²SCAN, HSE06, DD-PBE0, HISS, with the search for lower states, in our DFT code (171 atoms): 134 s on one H200.", "single points in HSE06, with the search for lower states, in our DFT code (171 atoms): 36 s on one H200."]}